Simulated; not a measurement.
{"formula": "WO3", "space_group": "P2_1/c", "property": "effective masses", "method": {"name": "r²SCAN without spin–orbit coupling or phonons, as the bare bands' conductivity masses, averaged over each edge's carriers at 300 K", "program": "The DFT code and BoltzTraP2 26.3.1", "known_error": "In our tests against HSE06 with spin–orbit coupling, r²SCAN's mean masses were 8% off for the electrons of 12 semiconductors and 13% off for the holes of nine, which were mostly too light."}, "notes": ["A carrier's mass is the harmonic mean over directions.", "The distance to the next band is the least at one k-point, among the states within 0.1 eV of the edge.", "Spin–orbit coupling on its heavy atoms can change the masses markedly.", "Values are capped at 50 mₑ. A heavier mass is only rough, and the interpolation's noise can make it far too light.", "Coordinates of k are in the reciprocal axes of the conventional cell.", "The remaining notes are on the crystal's structure and ground state.", "The gap in r²SCAN is typically 20 to 30% too narrow, by our tests."], "caution": "The crystal's structure or ground state is in some doubt; see the notes after the results.", "values": {"electron_mass_mₑ": 0.44, "electron_masses_by_direction_mₑ": {"along c": 0.26, "along b": 0.34, "along a": "over 50"}, "electron_density_of_states_mass_mₑ": 1.4, "effective_density_of_conduction_states_at_300_K_per_cm3": 4e+19, "conduction_bottom_at": "Γ", "distance_to_the_next_conduction_band_eV": 0.47, "hole_mass_mₑ": 1.7, "hole_masses_by_direction_mₑ": {"at 2° from the normal to the bc plane": 0.99, "at 2° from c": 1.4, "along b": "over 50"}, "hole_density_of_states_mass_mₑ": 4.3, "effective_density_of_valence_states_at_300_K_per_cm3": 2.2e+20, "valence_top_at": "zone-boundary point k = (0.5, 0, 0)", "distance_to_the_next_valence_band_eV": 0.0}, "structure": {"cell": {"a": 3.879, "b": 7.634, "c": 7.402, "beta": 89.95}, "sites": [["W", "4e", 0.0525, 0.2189, 0.2511], ["O", "4e", -0.0016, 0.2849, 1.0018], ["O", "4e", 0.0054, 0.5094, 0.7144], ["O", "4e", 0.4937, 0.7378, 0.2504]], "relaxed_in": "r²SCAN", "starting_structure": "a calculated one from the Materials Project"}, "ground_state": {"method": "r²SCAN", "program": "dft", "energy_above_hull_meV_per_atom": 5, "magnetic_order": "none"}, "notes_on_the_results": {"notes": ["Electrons, whose edge lies at Γ: 0.26 mₑ along c, 0.34 along b and 57 along a, with a harmonic mean of 0.44. Their density-of-states mass, with all bands and valleys, is 1.37 mₑ. At the edge's own wavevector, the next band lies 0.61 eV higher. Among the states within 0.1 eV of the edge, that vertical distance falls to about 0.47 eV.", "Holes, whose edge lies at the zone-boundary point k = (0.5, 0, 0): 0.99 mₑ at 2° from the normal to the bc plane, 1.36 at 2° from c and 120 along b, with a harmonic mean of 1.71. Their density-of-states mass, with all bands and valleys, is 4.26 mₑ. At the edge's own wavevector, the next band lies 0.02 eV lower. Among the states within 0.1 eV of the edge, that vertical distance falls to zero.", "The remaining notes are on the crystal's structure and ground state.", "The crystal lies 5 meV per atom above another structure of this formula, a measured one (COD 2106293) in space group P-1."]}, "run_times": {"this_property": ["r²SCAN single point with band energies, 6 runs (16 atoms, 54 k-points): from 6 s (bands at 94 k-points) to 29 s (bands at 320 k-points) on 16 vCPUs, summing to 88 s.", "BoltzTraP2, band interpolation and Boltzmann transport (16 atoms, 6 bands, 674 irreducible k-points): 32 s on 4 vCPUs (AMD EPYC).", "Together these used 26 vCPU-minutes."]}}